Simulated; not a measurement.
{"formula": "NiAu2AlO6", "space_group": "C2/c", "property": "electric field gradients and quadrupole couplings", "method": {"name": "r²SCAN+U (U = 2.4 eV on Ni)", "program": "our DFT code", "known_error": "These runs use our DFT code's usual PAW data, as the ground state did."}, "notes": ["The gradients are for atoms at rest. Vzz is the tensor's principal value of largest size. A coupling is the size of eQVzz/h, for the isotope's tabulated quadrupole moment Q (Stone, IAEA, INDC(NDS)-0833, 2021). A site's number counts its element's sites in the structure's order.", "Spin–orbit coupling is left out, which can move the gradients at and beside Au. In our tests it moved some heavy elements' by next to nothing, and Bi's in Bi₂Se₃ by over half.", "The gradients are those of the magnetic state, whose order, uneven filling of the orbitals or slight distortion can give a site a gradient or an asymmetry that the structure's symmetry forbids. Where it makes a site's atoms differ, the largest is given. An NQR line leaves out the hyperfine field of that order, which would split it.", "The remaining notes are on the crystal's structure and ground state.", "In our tests on oxides, the gap in r²SCAN with a U missed measured ones by 0.5 eV on average, and was about as often too wide as too narrow.", "r²SCAN+U can choose the wrong magnetic order, or give one to a crystal that really has none."], "caution": "The crystal's structure or ground state is in some doubt; see the notes after the results.", "structure": {"cell": {"a": 11.033, "b": 7.259, "c": 5.607, "beta": 101.28}, "sites": [["Ni", "4e", 0, 0.1122, 0.25], ["Au", "8f", 0.24, 0.362, 0.2387], ["Al", "4e", 0, 0.714, 0.25], ["O", "8f", 0.0697, 0.2929, 0.087], ["O", "8f", 0.0854, 0.0803, 0.6295], ["O", "8f", 0.1649, 0.3844, 0.7149]], "relaxed_in": "r²SCAN+U (U = 2.4 eV on Ni)", "starting_structure": "a calculated one from the Alexandria database"}, "values": {"sites": {"Ni": {"Vzz_1e21_V_per_m2": 4.16, "asymmetry": 0.22, "isotope": "61Ni", "quadrupole_coupling_size_MHz": 16.3, "highest_NQR_line_MHz": 8.21}, "Au": {"Vzz_1e21_V_per_m2": 12.9, "asymmetry": 0.71, "Vzz_axis": "at 68° to its shortest bond (to O)", "isotope": "197Au", "quadrupole_coupling_size_MHz": 171, "highest_NQR_line_MHz": 92.2}, "Al": {"Vzz_1e21_V_per_m2": 2.62, "asymmetry": 0.73, "isotope": "27Al", "quadrupole_coupling_size_MHz": 9.27, "highest_NQR_line_MHz": 2.56}, "O1": {"Vzz_1e21_V_per_m2": -14.2, "asymmetry": 0.47, "isotope": "17O", "quadrupole_coupling_size_MHz": 8.8, "highest_NQR_line_MHz": 2.54}, "O2": {"Vzz_1e21_V_per_m2": 9.28, "asymmetry": 0.8, "isotope": "17O", "quadrupole_coupling_size_MHz": 5.74, "highest_NQR_line_MHz": 1.57}, "O3": {"Vzz_1e21_V_per_m2": -15.8, "asymmetry": 0.65, "isotope": "17O", "quadrupole_coupling_size_MHz": 9.78, "highest_NQR_line_MHz": 2.74}}}, "ground_state": {"method": "r²SCAN+U", "program": "our DFT code", "energy_above_hull_meV_per_atom": 133, "magnetic_order": "antiferromagnetic"}, "notes_on_the_results": {"notes": ["By Löwdin's projections in our DFT code, Au's d orbitals hold 9.00 electrons, and dxy + dx²−y² − (dxz + dyz)/2 − dz² is +0.21, with z along the axis of Vzz. These counts move charge from anions to cations, so they compare only between sites with like neighbours, and to about 0.03 electron. A positive imbalance makes Vzz more positive, but uneven p orbitals, which aren't counted, often outweigh it.", "The gradient at Au is less sure than the known error says. Those of linear gold(I) were 11 to 38% too small, and those of square-planar gold(III) up to 1.9 mm/s off, most of all where the measured one is near zero.", "The gradient at Ni is less sure than the known error says. In our repeats of gradients over 0.3 × 10²¹ V/m² that passed our other checks, our DFT code's and VASP's sizes differed by over a quarter at 17 of 48 sites of Ni, against 4% of the sites of most other elements.", "The remaining notes are on the crystal's structure and ground state.", "The electrons with a U may settle in several states, and this is the lowest that a search found in this cell."]}, "run_times": {"this_property": ["Our DFT code, r²SCAN+U single point with electric field gradients (40 atoms, 96 k-points, spin-polarised): 54 s on 16 vCPUs (Intel Xeon).", "Our DFT code, r²SCAN+U single point (40 atoms, 96 k-points, spin-polarised): 2.3 min on 16 vCPUs (AMD EPYC).", "Together these used 51 vCPU-minutes."]}}